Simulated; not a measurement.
{"step": "CuCl* + Al* → AlCl* + Cu*", "face": "θ-CuAl₂(001)", "about": "Part of a network of reactions for the thermal atomic layer deposition of CuAl2 on itself. The slab was cut from the crystal at rev-vdW-DF2's lattice (a = 6.044, c = 4.870 Å), and is 7.1 Å thick, with its lowest 55% of atoms held and Al outermost. In rev-vdW-DF2 it had the lowest surface energy of 29 endings of 9 low-index faces that aren't polar, each in its smallest cell, at chemical potentials midway between those of the film's equilibria with its two neighbouring solids. In rev-vdW-DF2's tests of this slab with Cl, CO and an adatom, a finer k-mesh than the energies' moved an energy of adsorption by up to 0.07 eV (5.8%), a wider cell (where the site was the same) by 0.02 eV (1.8%), and more held layers by 0.10 eV (8.0%), where the percentages are of those energies' mean size. The film is taken to be this form of the crystal, though it may grow in another, or be amorphous.", "method": "Plane-wave PAW DFT in our DFT code. rev-vdW-DF2 made the structures and vibrations, from starts that learned potentials proposed, and r²SCAN+rVV10, optB88-vdW and RPBE are single points on those structures. optB88-vdW is close kin to rev-vdW-DF2, so their agreement shows little, and RPBE has no dispersion, so it binds large fragments too weakly. A star marks what is adsorbed. Each fragment is alone in its cell on a clean face, where a film that grows is crowded and rough. Energies are electronic, with no zero-point energy unless they say so. The slab is Al64Cu24, with its lowest 48 atoms held, in a cell of 1.46 nm² by 25 Å, with a dipole correction. Its k-mesh is 3×3 for structures and 3×3 for energies, which are extrapolated from a Gaussian smearing of 0.2 eV. Each energy had a search for lower electronic states. rev-vdW-DF2's also tested for a magnet, and the other methods have spin only where it found one. Wavenumbers are with the slab held still, so by the reduced mass the stretch of a bond to one of its atoms is too low, by up to about half where that atom is much the lighter. Reactants and products are each at their lowest found, and apart, from runs that aren't among those timed here. For a metal complex that any cycle doses, a whole silane, H2, O2, O3 and N2O, that is only among the forms in which it lands from the gas. Atoms count as bonded within 1.22 times the sum of their covalent radii plus 0.1 Å, and hollows of different stacking aren't told apart.", "search": "The learned potential PET-MAD began 18 scans and 40 guesses with the bonds half made, and refined the lowest, which it also tried at 24 other places. Another learned potential climbed from 32 copies of the lowest tops. DFT tried 2 of the lowest paths, and a lower one may exist. Moves between sites and conformers are taken to be faster than the step. One calculator jumped between all these structures, which is the likely cause of any warning on its trajectory's energy.", "known_errors": ["Against 15 barriers of small molecules on Ru, Rh, Ir and NiAl, derived from measurements (three are those of functionals that match molecular beams, one of them RPBE), the mean absolute error was 0.41 eV (46% of the mean size) in rev-vdW-DF2, 0.50 (55%) in r²SCAN+rVV10, 0.35 (39%) in optB88-vdW and 0.16 (18%) in RPBE. On average rev-vdW-DF2 put the 7 from the gas 0.56 eV (77%) too low, the 5 splittings on the surface 0.29 eV (31%) too low and the 3 recombinations 0.28 eV (22%) too high. In rev-vdW-DF2, 29 differences between them of over 0.2 eV (0.87 on average) were 58% off, and 86% had the right sign. So rev-vdW-DF2 missed our pass mark (0.2 eV and 25%, with differences under 50% off and 85% right in sign). RPBE met it. Trends between faces are barely tested. No measured case had a halogen, a precursor or a large ligand, or was on Mo or a silicide.", "In all 26 whole reactions that were checked against tabulated enthalpies (of metal halides, carbonyls and RuO₄), all four methods put the way from the gaseous precursor to the film too far uphill, by a mean 1.6 to 1.9 eV a molecule (47% to 57% of the mean size). Their spread doesn't show this error, and how it's shared among the steps is unknown.", "A random 162 steps were searched again on PET-MAD alone, about three times as hard and from another seed. In rev-vdW-DF2 its top was over 0.1 eV lower (about 14% of a typical barrier) in 24, and that much higher in 11. Only 10 of the lower ones were converged saddles that lead to the products, and those were at most 0.5 eV lower.", "As a test of the program alone, VASP made r²SCAN+rVV10 single points on the same structures for 1099 steps of smaller fragments without spin. Its barriers differed from our DFT code's by a mean 0.004 eV (0.6% of their mean size), and by at most 0.03."], "outcome": "The top is a saddle that was converged on DFT's forces, with a negative curvature along its mode. DFT relaxations from its two sides gave the structures before and after it. Those could stop at 0.05 eV/Å, so either may be a shelf and no true minimum. It's the highest point of a path of several stages, not all of which DFT followed.", "top_above_the_reactants_eV": {"r²SCAN+rVV10": 0.59, "RPBE": 0.54}, "reaction_energy_eV": {"rev-vdW-DF2": 0.27, "r²SCAN+rVV10": 0.19, "optB88-vdW": 0.24, "RPBE": 0.39, "range": "0.20 eV, 73% of their mean size (0.08 eV without RPBE)", "signs": "agree"}, "rates": {"about": "By transition-state theory, at kT/h over the highest in free energy of the top and the two sides, with no tunnelling, diffusion or count of equivalent paths. Where two fragments meet, a constant is per site, and is to be multiplied by both coverages. The adsorbate's atoms vibrate harmonically on a rigid slab, with imaginary modes and those under 50 cm⁻¹ raised to that, which understates the entropy of what is loosely bound.", "°C": [200, 300, 400], "forward": {"rev-vdW-DF2_zero_point_change_to_the_top_eV": -0.01, "rev-vdW-DF2_prefactor_over_the_top_at_300_°C_per_s": "7.2e+12", "log10_rate_constant_per_s": {"rev-vdW-DF2": [6.9, 7.9, 8.7], "r²SCAN+rVV10": [6.6, 7.7, 8.5], "optB88-vdW": [6.9, 7.9, 8.7], "RPBE": [7.2, 8.2, 8.9], "range": [0.6, 0.5, 0.4], "range_without_RPBE": [0.3, 0.2, 0.2]}}, "backward": {"rev-vdW-DF2_zero_point_change_to_the_top_eV": -0.01, "rev-vdW-DF2_prefactor_over_the_top_at_300_°C_per_s": "8.2e+12", "log10_rate_constant_per_s": {"rev-vdW-DF2": [9.8, 10.4, 10.8], "r²SCAN+rVV10": [8.7, 9.4, 9.9], "optB88-vdW": [9.5, 10.1, 10.5], "RPBE": [11.5, 11.7, 11.9], "range": [2.8, 2.3, 2.0], "range_without_RPBE": [1.1, 1.0, 0.9]}}}, "in_rev-vdW-DF2": {"apart": {"CuCl*": "Cu to 4 Al and 1 Cu; Cl to 1 Al", "Al*": "Al to 4 Al and 1 Cu", "AlCl*": "Al to 4 Al and 1 Cu; Cl to 1 Al", "Cu*": "Cu to 4 Al and 2 Cu"}, "along_the_path": {"before": {"eV_against_the_top_on_the_structures_mesh": -0.19, "parting_Cu1–Cl2_Å": 2.28, "forming_Cl2–Al3_Å": 2.48, "bonded": "Cu to 4 Al and 1 Cu; Al to 4 Al and 1 Cu"}, "top": {"eV_against_the_top_on_the_structures_mesh": 0.0, "parting_Cu1–Cl2_Å": 3.22, "forming_Cl2–Al3_Å": 2.2, "bonded": "Cu to 4 Al and 1 Cu; Al to 4 Al and 1 Cu"}, "after": {"eV_against_the_top_on_the_structures_mesh": -0.1, "parting_Cu1–Cl2_Å": 5.28, "forming_Cl2–Al3_Å": 2.14, "bonded": "Cu to 4 Al and 1 Cu; Al to 4 Al and 1 Cu"}}, "at_the_top": {"bonds_to_the_slab_Å": {"Cu1–Cu(s)": [2.37], "Cu1–Al(s)": [2.52, 2.54, 2.54, 2.58], "Al3–Cu(s)": [2.57], "Al3–Al(s)": [2.63, 2.67, 2.85, 2.9]}, "own_bonds_Å": {"Cl2–Al3": 2.2}, "bader_charge_e": -0.85, "bader_charges_e": {"Cu1": -0.73, "Cl2": -0.82, "Al3": 0.7}, "work_function_eV": {"clean": 4.06, "with_it": 4.48}, "d_band_centre_of_the_bonded_atoms_when_clean_eV": -3.8, "largest_move_of_a_slab_atom_Å": 0.28, "wavenumbers_cm-1": "39i 50 95 110 112 137 164 177 424", "structure_Å": "Cu1 0.00 0.00 1.28; Cl2 -1.88 1.88 3.10; Al3 -2.98 3.03 1.58; Cu(s) 0.04 -0.03 -1.09; Al(s) -2.01 -1.07 0.15; Al(s) -0.72 2.13 0.00; Al(s) 1.03 -2.06 0.20; Al(s) 2.05 1.01 0.22; Cu(s) -2.91 2.91 -0.99; Al(s) -1.86 5.02 0.20; Al(s) -5.06 3.94 0.23; Al(s) -3.92 0.81 0.06"}}, "doubts": ["Some of these results are doubtful; see the notes after them."], "notes_on_the_results": {"doubts": ["Cu* moves distant atoms of the slab by up to 0.63 Å, so its energy may include a change of the face itself."]}, "run_times": ["a search for a fragment's poses with the learned potential PET-MAD (90 atoms): 260 s on 16 vCPUs (AMD EPYC).", "a search for a step's saddles with the learned potential PET-MAD (91 atoms): 1,602 s on 16 vCPUs (AMD EPYC).", "rev-vdW-DF2 search for a saddle and its ends in our DFT code, with the learned potential PET-MAD choosing the steps, 2 runs (91 atoms): 358 to 873 s each on 16 vCPUs (AMD EPYC).", "rev-vdW-DF2 relaxation of a slab in our DFT code (88 atoms): 45 s on 16 vCPUs (AMD EPYC).", "rev-vdW-DF2 single point on a slab in our DFT code, with a search for lower electronic states, 3 runs (88 to 91 atoms): 29 to 243 s each on 16 vCPUs (AMD EPYC).", "r²SCAN+rVV10 single point on a slab in our DFT code, with a search for lower electronic states, 2 runs (88 to 91 atoms): 112 s each on 16 vCPUs (AMD EPYC).", "optB88-vdW single point on a slab in our DFT code, with a search for lower electronic states, 2 runs (88 to 91 atoms): 32 to 35 s each on 16 vCPUs (AMD EPYC).", "RPBE single point on a slab in our DFT code, with a search for lower electronic states, 2 runs (88 to 91 atoms): 32 to 34 s each on 16 vCPUs (AMD EPYC).", "searches for saddles and their ends with a learned potential, and not DFT (91 atoms): 13 s on one shared H100.", "rev-vdW-DF2 force constants of an adsorbate by finite differences in our DFT code (91 atoms): 314 s on 16 vCPUs (AMD EPYC)."]}